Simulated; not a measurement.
{"formula": "ScCuGe", "space_group": "Pnma", "property": "plasma frequency and Fermi velocity", "method": {"name": "r²SCAN", "program": "The DFT code and BoltzTraP2 26.3.1", "known_error": "In our tests on 28 metals, its plasma frequencies missed the measured ones by 13% in the median and were mostly too high, most of all in the magnets Fe and FeSn, at 1.7 and 2.6 times the measured."}, "notes": ["BoltzTraP2 interpolated the bands from 1225 irreducible k-points. The sums over the Fermi surface are at 300 K, without spin–orbit coupling. The plasma frequency is Drude's, unscreened. All electrons are taken to have one mean free path λ, which isn't calculated. Correlations that make electrons heavier are left out."], "caution": "The crystal's structure or ground state is in some doubt; see the notes after the results.", "structure": {"cell": {"a": 6.634, "b": 3.988, "c": 7.354}, "sites": [["Sc", "4c", 0.0141, 0.25, 0.1943], ["Cu", "4c", 0.1471, 0.25, 0.5633], ["Ge", "4c", 0.2626, 0.25, 0.8875]], "relaxed_in": "r²SCAN", "starting_structure": "a calculated one from the Open Quantum Materials Database"}, "values": {"plasma_frequency_eV": 1.7, "rms_fermi_velocity_1e5_m_per_s": 3.0, "resistivity_times_mean_free_path_1e-16_ohm_m2": 55.3, "lowest_plasma_frequency_eV": 1.18, "highest_plasma_frequency_eV": 2.0, "resistivity_times_mean_free_path_along_best_axis_1e-16_ohm_m2": 40.5, "resistivity_times_mean_free_path_along_worst_axis_1e-16_ohm_m2": 102}, "ground_state": {"method": "r²SCAN", "program": "dft", "energy_above_hull_meV_per_atom": 14, "magnetic_order": "none"}, "notes_on_the_results": {"notes": ["The plasma frequency is 2.00 eV along b, 1.80 along c and 1.18 along a, with a root mean square of 1.70. On their own k-mesh, these sums have 0.20 states per eV and atom at the Fermi level.", "The resistivity times λ is 40.5 × 10⁻¹⁶ Ω m² along b, 50.6 along c and 102 along a, with a harmonic mean of 55.3.", "The remaining notes are on the crystal's structure and ground state.", "The crystal lies 14 meV per atom above another structure of this formula, one built by analogy with a form of ScAuGe, in space group P6_3mc.", "Another structure of this formula, one from the Materials Project in space group P-62m, lies 13 meV per atom below the crystal."]}, "run_times": {"this_property": ["r²SCAN single point with band energies, 8 runs (12 atoms, 224 k-points): from 13 s (bands at 81 k-points) to 41 s (bands at 612 k-points) on 16 vCPUs (Intel Xeon), summing to 3.1 min.", "BoltzTraP2, band interpolation and Boltzmann transport, 4 runs (12 atoms): from 2 s (7 bands, 81 irreducible k-points) to 9 s (8 bands, 1,225 irreducible k-points) on 4 vCPUs (AMD EPYC), summing to 16 s.", "Together these used 50 vCPU-minutes."]}}